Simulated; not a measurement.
{"material": "monolayer HfSe₂ on Ti₃C₂Cl₂", "family": "contacts to monolayer semiconductors", "design": {"channel": "HfSe2", "contact": "Ti3C2Cl2", "face": null}, "system": "monolayer HfSe₂ on Ti₃C₂Cl₂", "channel": "HfSe₂", "contact": "Ti₃C₂Cl₂", "contact_structure": "chlorine-ended MXene", "contact_face": "(0001)", "method": "One unstrained sheet on a slab of the contact, relaxed in r²SCAN+rVV10 by our DFT code, with 0.1 eV of Gaussian smearing, from a structure that the learned potential PET-MAD had chosen and relaxed. The free sheet's HSE06 band edges, with spin–orbit shifts from r²SCAN in VASP, are placed by the electrostatic potential at the sheet's innermost atoms. The values are the cells' weighted mean.", "check_against_measurements": {"summary": "Against published spectra of 18 monolayers on clean conductors (such as those of Bruix et al.), hole barriers were 0.20 eV off (root mean square, and 0.64 at worst), and the change from one channel to another 0.13 eV off, while three monolayer transistors' electron barriers (Xing et al. and Liu et al.) were 0.16 to 0.63 eV under the calculated ones. The change from one contact to another is much less sure: in those spectra it was 0.23 eV off, no better than predicting no change (0.20), and in devices, mostly of thicker flakes that were calculated as one sheet, it was 0.34 eV off against 0.42, a gain that rests on one laboratory's series, with only 5 of 14 large calculated changes measured at half their size or more. One more measured contact gave no result, as its relaxation didn't settle. A later comparison, with one spectrum each of MoSSe, WSSe, PtTe₂, phosphorene, arsenene and PbI₂ (such as that of Sakano et al.), was worse: their hole barriers were 0.38 eV off (0.73 for phosphorene), and a change of channel 0.41 eV, against 0.73 for predicting none. Beyond those, only the dichalcogenides of Mo and W, PtSe₂, InSe and GaSe were compared. The other properties, the metallic compounds and most of the other contacts weren't.", "properties": {"electron barrier": {"bar": "missed, with an error of 0.23 eV in a change of contact in spectra, against 0.20 for predicting no change, though it met the bar in devices and, over all the spectra, for a change of channel", "least_change_taken_as_resolved": "0.45 eV"}, "hole barrier": {"bar": "missed, with an error of 0.23 eV in a change of contact in spectra, against 0.20 for predicting no change, though it met the bar in devices and, over all the spectra, for a change of channel", "least_change_taken_as_resolved": "0.45 eV"}}, "failed": {"a barrier's change between two contacts, against spectra": "an error in a change of 0.23 eV, against a bar of 0.40 and 0.20 for predicting no change, though it beat that against devices"}}, "limits": "This is an ideal, clean and static contact to an undoped sheet, unlike a metal that is evaporated straight onto one. The free sheet's edges are moved rigidly, which leaves out the contact's screening of the gap and the mixing of their states. Barriers read from transistors can be far lower. Only pure Fe, Co and Ni have spin, and no charge density wave is looked for, though a contact's free top layer can relax into one. The sheet can shift one thin slab's work function by up to about 0.3 eV.", "definitions": "The electron barrier is the sheet's conduction edge less the Fermi level, and the hole barrier the Fermi level less its valence edge. The spacing is between the two facing planes of atoms. The work of separation parts the two without letting either relax.", "free_sheet": {"structure": "1T", "lattice_A": [3.754, 3.754], "ionisation_energy_eV": 5.908, "electron_affinity_eV": 4.772}, "values": {"electron_barrier_eV": 0.236, "hole_barrier_eV": 0.9, "work_function_of_slab_underside_eV": 4.527, "vacuum_level_change_on_adding_sheet_eV": 0.475, "rigid_work_of_separation_J_per_m2": 0.243, "spacing_between_outer_planes_A": 3.39}, "cells": [{"contact_thickness": "1 layer", "contact_strains": [0.0247, 0.0247], "area_A2": 36.62, "weight": 0.386, "values": {"electron_barrier_eV": 0.256, "hole_barrier_eV": 0.88, "work_function_of_slab_underside_eV": 4.687, "vacuum_level_change_on_adding_sheet_eV": 0.34, "rigid_work_of_separation_J_per_m2": 0.233, "spacing_between_outer_planes_A": 3.386}, "largest_force_eV_per_A": 0.001, "structure_from_learned_potential": {"cell_A": [[-0.0, 6.503, 0.0], [-5.632, -3.251, 0.0], [0.0, 0.0, 28.47]], "symbols": ["Hf", "Se", "Se", "Hf", "Se", "Se", "Hf", "Se", "Se", "Cl", "Cl", "Cl", "Cl", "Ti", "Ti", "Ti", "Ti", "C", "C", "C", "C", "Ti", "Ti", "Ti", "Ti", "C", "C", "C", "C", "Ti", "Ti", "Ti", "Ti", "Cl", "Cl", "Cl", "Cl"], "positions_A": [[-7.861, 1.562, 19.922], [-7.857, 3.737, 21.47], [-5.984, 2.644, 18.371], [-4.103, 1.561, 19.916], [-4.106, 3.734, 21.47], [-2.224, 2.653, 18.363], [-5.982, 4.815, 19.914], [-5.98, 6.985, 21.47], [-4.1, 5.901, 18.36], [-0.006, 3.252, 14.912], [-2.821, 1.619, 14.906], [0.002, 0.005, 14.898], [-2.815, -1.629, 14.911], [-4.694, 1.625, 13.232], [-1.878, 3.252, 13.234], [-4.692, -1.624, 13.233], [-1.878, -0.0, 13.232], [-3.756, -0.001, 12.216], [-0.94, 1.626, 12.218], [-3.755, 3.251, 12.218], [-0.94, 4.876, 12.217], [-0.002, 3.252, 10.956], [-2.817, 1.626, 10.956], [-0.001, 0.0, 10.955], [-2.817, -1.626, 10.956], [-4.693, 1.626, 9.695], [-1.877, 3.252, 9.695], [-4.693, -1.626, 9.695], [-1.877, 0.0, 9.695], [-3.754, 0.0, 8.677], [-0.939, 1.626, 8.677], [-3.754, 3.252, 8.677], [-0.939, 4.877, 8.677], [0.0, 3.252, 7.0], [-2.816, 1.626, 7.0], [0.0, 0.0, 7.0], [-2.816, -1.626, 7.0]]}, "structure_after_dft": {"cell_A": [[-0.0, 6.503, 0.0], [-5.632, -3.251, 0.0], [0.0, 0.0, 28.47]], "symbols": ["Hf", "Se", "Se", "Hf", "Se", "Se", "Hf", "Se", "Se", "Cl", "Cl", "Cl", "Cl", "Ti", "Ti", "Ti", "Ti", "C", "C", "C", "C", "Ti", "Ti", "Ti", "Ti", "C", "C", "C", "C", "Ti", "Ti", "Ti", "Ti", "Cl", "Cl", "Cl", "Cl"], "positions_A": [[-7.858, 1.565, 19.861], [-7.857, 3.737, 21.409], [-5.984, 2.643, 18.301], [-4.102, 1.565, 19.849], [-4.106, 3.732, 21.409], [-2.223, 2.656, 18.293], [-5.98, 4.818, 19.848], [-5.977, 6.982, 21.41], [-4.1, 5.9, 18.29], [-0.004, 3.254, 14.916], [-2.82, 1.619, 14.908], [0.004, 0.007, 14.898], [-2.812, -1.628, 14.914], [-4.693, 1.625, 13.234], [-1.877, 3.251, 13.236], [-4.692, -1.624, 13.234], [-1.878, -0.0, 13.233], [-3.754, 0.0, 12.234], [-0.938, 1.626, 12.234], [-3.754, 3.252, 12.234], [-0.939, 4.877, 12.234], [-0.0, 3.251, 10.975], [-2.816, 1.626, 10.975], [0.0, 0.0, 10.975], [-2.816, -1.626, 10.975], [-4.693, 1.626, 9.715], [-1.877, 3.252, 9.715], [-4.693, -1.626, 9.715], [-1.877, 0.0, 9.715], [-3.754, 0.0, 8.717], [-0.939, 1.626, 8.717], [-3.754, 3.252, 8.717], [-0.939, 4.877, 8.717], [0.0, 3.252, 7.039], [-2.816, 1.626, 7.039], [0.0, 0.0, 7.039], [-2.816, -1.626, 7.039]]}}, {"contact_thickness": "1 layer", "contact_strains": [-0.0155, -0.0155], "area_A2": 109.87, "weight": 0.614, "values": {"electron_barrier_eV": 0.223, "hole_barrier_eV": 0.913, "work_function_of_slab_underside_eV": 4.426, "vacuum_level_change_on_adding_sheet_eV": 0.559, "rigid_work_of_separation_J_per_m2": 0.249, "spacing_between_outer_planes_A": 3.392}, "largest_force_eV_per_A": 0.002, "structure_from_learned_potential": {"cell_A": [[11.263, 0.0, 0.0], [-5.632, 9.754, 0.0], [0.0, 0.0, 28.673]], "symbols": ["Hf", "Se", "Se", "Hf", "Se", "Se", "Hf", "Se", "Se", "Hf", "Se", "Se", "Hf", "Se", "Se", "Hf", "Se", "Se", "Hf", "Se", "Se", "Hf", "Se", "Se", "Hf", "Se", "Se", "Cl", "Cl", "Cl", "Cl", "Cl", "Cl", "Cl", "Cl", "Cl", "Cl", "Cl", "Cl", "Cl", "Ti", "Ti", "Ti", "Ti", "Ti", "Ti", "Ti", "Ti", "Ti", "Ti", "Ti", "Ti", "Ti", "C", "C", "C", "C", "C", "C", "C", "C", "C", "C", "C", "C", "C", "Ti", "Ti", "Ti", "Ti", "Ti", "Ti", "Ti", "Ti", "Ti", "Ti", "Ti", "Ti", "Ti", "C", "C", "C", "C", "C", "C", "C", "C", "C", "C", "C", "C", "C", "Ti", "Ti", "Ti", "Ti", "Ti", "Ti", "Ti", "Ti", "Ti", "Ti", "Ti", "Ti", "Ti", "Cl", "Cl", "Cl", "Cl", "Cl", "Cl", "Cl", "Cl", "Cl", "Cl", "Cl", "Cl", "Cl"], "positions_A": [[5.558, 3.799, 20.122], [5.557, 5.971, 21.671], [7.442, 4.883, 18.572], [3.68, 7.048, 20.116], [3.68, 9.218, 21.671], [5.561, 8.132, 18.561], [1.8, 10.295, 20.122], [1.804, 12.471, 21.672], [3.681, 11.377, 18.571], [9.315, 3.792, 20.121], [9.314, 5.966, 21.671], [11.192, 4.878, 18.56], [7.437, 7.048, 20.12], [7.435, 9.219, 21.674], [9.311, 8.135, 18.561], [5.558, 10.295, 20.12], [5.562, 12.47, 21.67], [7.434, 11.383, 18.561], [13.068, 3.795, 20.115], [13.066, 5.968, 21.667], [14.947, 4.886, 18.562], [11.187, 7.045, 20.116], [11.186, 9.216, 21.671], [13.063, 8.133, 18.562], [9.308, 10.298, 20.12], [9.312, 12.473, 21.67], [11.186, 11.388, 18.574], [-0.002, 0.004, 15.117], [3.036, 0.746, 15.115], [0.863, 3.002, 15.116], [-1.308, 5.252, 15.11], [-3.472, 7.5, 15.116], [6.069, 1.498, 15.096], [3.899, 3.743, 15.108], [1.732, 6.001, 15.119], [-0.431, 8.252, 15.114], [9.093, 2.256, 15.098], [6.924, 4.496, 15.097], [4.762, 6.749, 15.114], [2.602, 9.008, 15.108], [4.334, 8.505, 13.403], [-3.899, 9.254, 13.406], [-0.431, 1.752, 13.401], [8.664, 4.004, 13.396], [6.496, 6.254, 13.401], [4.765, 0.248, 13.4], [2.599, 2.5, 13.403], [0.433, 4.753, 13.405], [-1.734, 7.004, 13.404], [7.8, 1.0, 13.395], [5.63, 3.25, 13.395], [3.465, 5.502, 13.404], [1.301, 7.753, 13.404], [9.534, 0.499, 12.34], [1.301, 1.248, 12.343], [-0.865, 3.502, 12.341], [-3.033, 5.754, 12.341], [6.065, 8.003, 12.343], [4.331, 1.998, 12.34], [2.166, 4.25, 12.344], [0.0, 6.502, 12.344], [-2.167, 8.752, 12.343], [7.365, 2.75, 12.336], [5.197, 5.002, 12.341], [3.034, 7.252, 12.344], [0.867, 9.501, 12.34], [0.001, 0.001, 11.058], [3.031, 0.751, 11.058], [0.866, 3.003, 11.058], [-1.299, 5.255, 11.058], [-3.466, 7.506, 11.058], [6.064, 1.501, 11.056], [3.897, 3.753, 11.057], [1.732, 6.004, 11.059], [-0.434, 8.254, 11.058], [9.098, 2.253, 11.056], [6.93, 4.505, 11.056], [4.764, 6.755, 11.058], [2.6, 9.004, 11.057], [4.332, 8.504, 9.774], [-3.899, 9.254, 9.774], [-0.433, 1.751, 9.774], [8.664, 4.002, 9.774], [6.498, 6.253, 9.774], [4.765, 0.25, 9.774], [2.599, 2.501, 9.774], [0.433, 4.752, 9.774], [-1.733, 7.003, 9.774], [7.798, 1.0, 9.774], [5.632, 3.252, 9.774], [3.466, 5.502, 9.774], [1.3, 7.754, 9.774], [9.531, 0.5, 8.713], [1.3, 1.251, 8.713], [-0.866, 3.502, 8.713], [-3.032, 5.753, 8.713], [6.065, 8.004, 8.713], [4.332, 2.001, 8.713], [2.166, 4.252, 8.713], [0.0, 6.503, 8.713], [-2.166, 8.754, 8.713], [7.364, 2.751, 8.713], [5.198, 5.002, 8.713], [3.032, 7.253, 8.713], [0.866, 9.504, 8.713], [0.0, 0.0, 7.0], [3.032, 0.75, 7.0], [0.866, 3.001, 7.0], [-1.3, 5.252, 7.0], [-3.466, 7.503, 7.0], [6.065, 1.501, 7.0], [3.899, 3.752, 7.0], [1.733, 6.003, 7.0], [-0.433, 8.254, 7.0], [9.097, 2.251, 7.0], [6.931, 4.502, 7.0], [4.765, 6.753, 7.0], [2.599, 9.004, 7.0]]}, "structure_after_dft": {"cell_A": [[11.263, 0.0, 0.0], [-5.632, 9.754, 0.0], [0.0, 0.0, 28.673]], "symbols": ["Hf", "Se", "Se", "Hf", "Se", "Se", "Hf", "Se", "Se", "Hf", "Se", "Se", "Hf", "Se", "Se", "Hf", "Se", "Se", "Hf", "Se", "Se", "Hf", "Se", "Se", "Hf", "Se", "Se", "Cl", "Cl", "Cl", "Cl", "Cl", "Cl", "Cl", "Cl", "Cl", "Cl", "Cl", "Cl", "Cl", "Ti", "Ti", "Ti", "Ti", "Ti", "Ti", "Ti", "Ti", "Ti", "Ti", "Ti", "Ti", "Ti", "C", "C", "C", "C", "C", "C", "C", "C", "C", "C", "C", "C", "C", "Ti", "Ti", "Ti", "Ti", "Ti", "Ti", "Ti", "Ti", "Ti", "Ti", "Ti", "Ti", "Ti", "C", "C", "C", "C", "C", "C", "C", "C", "C", "C", "C", "C", "C", "Ti", "Ti", "Ti", "Ti", "Ti", "Ti", "Ti", "Ti", "Ti", "Ti", "Ti", "Ti", "Ti", "Cl", "Cl", "Cl", "Cl", "Cl", "Cl", "Cl", "Cl", "Cl", "Cl", "Cl", "Cl", "Cl"], "positions_A": [[5.56, 3.802, 20.051], [5.558, 5.97, 21.604], [7.444, 4.886, 18.495], [3.683, 7.052, 20.044], [3.682, 9.216, 21.604], [5.563, 8.136, 18.485], [1.804, 10.3, 20.05], [1.807, 12.47, 21.604], [3.684, 11.378, 18.494], [9.318, 3.798, 20.049], [9.318, 5.966, 21.603], [11.195, 4.879, 18.481], [7.439, 7.052, 20.051], [7.438, 9.218, 21.608], [9.312, 8.136, 18.484], [5.562, 10.301, 20.051], [5.565, 12.471, 21.604], [7.437, 11.384, 18.484], [13.071, 3.8, 20.042], [13.069, 5.967, 21.599], [14.949, 4.889, 18.484], [11.191, 7.049, 20.042], [11.19, 9.214, 21.603], [13.064, 8.134, 18.483], [9.313, 10.302, 20.051], [9.314, 12.472, 21.604], [11.187, 11.389, 18.496], [-0.0, 0.005, 15.102], [3.038, 0.747, 15.1], [0.864, 3.003, 15.102], [-1.308, 5.255, 15.097], [-3.47, 7.501, 15.102], [6.072, 1.499, 15.078], [3.901, 3.743, 15.094], [1.733, 6.002, 15.108], [-0.428, 8.255, 15.101], [9.094, 2.259, 15.081], [6.925, 4.497, 15.08], [4.764, 6.749, 15.101], [2.605, 9.011, 15.094], [4.333, 8.504, 13.389], [-3.899, 9.254, 13.391], [-0.433, 1.752, 13.387], [8.663, 4.003, 13.381], [6.497, 6.253, 13.386], [4.766, 0.249, 13.385], [2.599, 2.5, 13.389], [0.433, 4.753, 13.391], [-1.734, 7.004, 13.39], [7.799, 1.001, 13.38], [5.631, 3.25, 13.38], [3.465, 5.502, 13.39], [1.301, 7.754, 13.39], [9.533, 0.5, 12.346], [1.3, 1.25, 12.35], [-0.865, 3.503, 12.347], [-3.033, 5.755, 12.347], [6.065, 8.005, 12.35], [4.33, 1.999, 12.346], [2.165, 4.252, 12.351], [0.0, 6.503, 12.351], [-2.167, 8.753, 12.349], [7.365, 2.752, 12.342], [5.196, 5.003, 12.347], [3.033, 7.253, 12.351], [0.867, 9.502, 12.346], [0.001, -0.0, 11.076], [3.032, 0.75, 11.076], [0.867, 3.002, 11.076], [-1.299, 5.253, 11.075], [-3.466, 7.504, 11.076], [6.064, 1.5, 11.073], [3.897, 3.752, 11.075], [1.733, 6.003, 11.077], [-0.433, 8.253, 11.076], [9.099, 2.251, 11.073], [6.931, 4.503, 11.073], [4.765, 6.753, 11.076], [2.6, 9.003, 11.075], [4.332, 8.504, 9.801], [-3.899, 9.254, 9.801], [-0.433, 1.751, 9.801], [8.664, 4.002, 9.801], [6.498, 6.253, 9.801], [4.765, 0.25, 9.801], [2.599, 2.501, 9.801], [0.433, 4.752, 9.801], [-1.733, 7.003, 9.801], [7.798, 1.0, 9.801], [5.632, 3.252, 9.801], [3.466, 5.502, 9.801], [1.3, 7.754, 9.801], [9.531, 0.5, 8.764], [1.3, 1.251, 8.764], [-0.866, 3.502, 8.764], [-3.032, 5.753, 8.764], [6.065, 8.004, 8.764], [4.332, 2.001, 8.764], [2.166, 4.252, 8.764], [0.0, 6.503, 8.764], [-2.166, 8.754, 8.764], [7.364, 2.751, 8.764], [5.198, 5.002, 8.764], [3.032, 7.253, 8.764], [0.866, 9.504, 8.764], [0.0, 0.0, 7.05], [3.032, 0.75, 7.05], [0.866, 3.001, 7.05], [-1.3, 5.252, 7.05], [-3.466, 7.503, 7.05], [6.065, 1.501, 7.05], [3.899, 3.752, 7.05], [1.733, 6.003, 7.05], [-0.433, 8.254, 7.05], [9.097, 2.251, 7.05], [6.931, 4.502, 7.05], [4.765, 6.753, 7.05], [2.599, 9.004, 7.05]]}}], "notes_on_the_results": {"notes": ["in the slab's own method the sheet's conduction edge lies at +0.07 eV from the Fermi level, so with 0.1 eV of smearing electrons enter that band and hold the Fermi level there; the electron barrier uses HSE06's edge with its spin–orbit shift, which lies at +0.17 eV from that one"]}, "run_times": ["starting structure from the learned potential PET-MAD, 2 runs (37 to 118 atoms): 23 to 29 s each on 16 vCPUs (AMD EPYC, Intel Xeon).", "r²SCAN+rVV10 relaxation in our DFT code (37 atoms): 102 s on 16 vCPUs (AMD EPYC).", "r²SCAN+rVV10 single point in our DFT code (37 atoms): 90 s on 16 vCPUs (AMD EPYC).", "r²SCAN+rVV10 single points on the whole and its two parts in our DFT code (37 atoms): 62 s on 16 vCPUs (AMD EPYC).", "r²SCAN+rVV10 relaxation in our DFT code (118 atoms): 404 s on 60 vCPUs (Intel Xeon).", "r²SCAN+rVV10 single point in our DFT code (118 atoms): 260 s on 60 vCPUs (Intel Xeon).", "r²SCAN+rVV10 single points on the whole and its two parts in our DFT code (118 atoms): 135 s on 60 vCPUs (AMD EPYC)."]}